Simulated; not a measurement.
{"material": "amorphous Co₆₀Fe₂₀B₂₀", "nominal_atomic_percent": {"B": 20, "Co": 60, "Fe": 20}, "how_its_cells_were_made": "The learned potential PET-OMat-S 1.0 cooled 4 melts of about 100 atoms (starting temperature 2500 to 2900 K) at 69 to 79 K/ps, with its pressure corrected to DFT's, to 45% of their starting temperature, and then to 300 K in a few ps. VASP, in r²SCAN at one k-point, with collinear spin from a ferromagnetic start, then relaxed each glass's atoms and volume at 0 K. So fast a quench leaves more disorder than a real glass has, and the composition may really crystallise or unmix.", "cell": "Number 1 of 4. One cell's values scatter about the glass's.", "atoms_in_the_cell": {"B": 20, "Co": 60, "Fe": 20}, "structure": {"method": "A learned potential's quench, relaxed in r²SCAN by VASP.", "cubic_cell_side_angstrom": 9.989, "positions_angstrom": {"B": [[9.94, 0.8, 9.45], [7.84, 7.85, 0.13], [4.98, 8.41, 2.09], [8.96, 8.17, 2.97], [1.72, 3.96, 5.64], [0.68, 3.45, 0.61], [7.56, 0.77, 1.75], [2.59, 1.11, 1.55], [3.84, 0.57, 5.44], [9.48, 9.09, 6.59], [2.55, 9.47, 4.08], [9.63, 6.31, 8.28], [4.28, 7.36, 5.26], [1.96, 2.73, 4.31], [5.41, 5.91, 5.58], [5.56, 3.07, 2.54], [3.25, 5.53, 2.96], [8.17, 4.39, 3.72], [2.17, 7.98, 0.61], [2.47, 6.69, 7.09]], "Co": [[4.36, 7.07, 7.3], [0.82, 0.38, 7.67], [3.76, 3.69, 3.56], [9.92, 2.77, 8.78], [9.61, 4.34, 2.19], [8.04, 1.24, 9.75], [2.67, 7.32, 3.76], [2.14, 2.83, 7.64], [5.07, 6.69, 3.48], [0.71, 7.71, 7.38], [7.52, 5.45, 5.53], [2.36, 6.53, 9.13], [6.32, 7.67, 5.4], [3.97, 2.66, 1.29], [8.83, 6.7, 1.47], [1.95, 2.02, 9.79], [5.0, 9.19, 6.72], [9.85, 2.57, 3.87], [3.34, 1.33, 3.53], [6.3, 5.65, 7.56], [1.7, 0.95, 5.41], [4.74, 6.16, 9.43], [3.61, 6.87, 1.49], [8.29, 3.61, 0.24], [9.65, 4.6, 5.28], [7.48, 6.43, 3.43], [5.44, 2.11, 4.38], [0.27, 7.59, 9.82], [7.38, 9.4, 6.74], [6.05, 4.44, 3.98], [8.33, 7.13, 7.02], [8.85, 0.25, 3.21], [0.88, 8.24, 2.28], [1.78, 2.93, 2.2], [3.65, 4.75, 7.74], [8.66, 4.55, 7.52], [4.59, 9.09, 4.16], [1.42, 9.81, 0.39], [9.7, 1.78, 1.38], [1.41, 6.0, 1.63], [1.15, 0.61, 2.94], [7.14, 4.73, 1.82], [0.2, 5.15, 9.79], [0.22, 2.66, 6.37], [3.36, 0.73, 7.47], [6.86, 8.63, 2.89], [0.68, 8.73, 4.64], [3.48, 2.69, 5.77], [7.53, 2.48, 2.88], [5.67, 1.5, 6.55], [7.0, 2.98, 8.18], [3.17, 9.25, 2.07], [9.28, 0.69, 5.41], [9.78, 6.38, 3.66], [8.47, 8.25, 4.92], [4.45, 2.55, 8.51], [4.79, 4.87, 1.74], [2.52, 8.8, 8.43], [2.74, 8.57, 5.97], [1.54, 4.73, 3.72]], "Fe": [[6.21, 6.89, 1.14], [7.74, 2.87, 5.39], [4.35, 8.4, 9.82], [3.41, 5.36, 5.41], [1.2, 6.44, 5.45], [2.76, 4.33, 9.96], [5.42, 0.69, 2.44], [4.01, 0.69, 9.98], [9.01, 9.32, 1.06], [6.17, 2.12, 0.67], [7.8, 5.85, 9.4], [8.46, 1.32, 7.44], [1.13, 4.96, 7.5], [5.49, 3.84, 6.34], [6.06, 0.48, 8.55], [8.8, 9.05, 8.64], [5.7, 4.23, 9.64], [6.89, 0.32, 4.67], [6.48, 9.35, 0.58], [6.43, 7.87, 8.48]]}}, "density": {"method": "The volume that VASP's r²SCAN gave after the learned potential's quench.", "known_error": "Against 31 measured amorphous metals it was 3% high on average, and its root-mean-square error in a change was 9%.", "g_per_cm3": 8.11}}